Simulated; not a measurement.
{"formula": "Li4NH", "space_group": "I4_1/a", "property": "refractive index and optical absorption", "method": {"name": "r²SCAN by independent particles, moved to HSE06's gap, without excitons, local fields, phonons or spin–orbit coupling", "program": "dft", "known_error": "In our tests on 54 crystals with direct gaps over 1.2 eV, it missed the refractive index measured below the gap by 3% on average, while Abbe numbers were about a quarter too high, and absorption near the edge was often only half the measured."}, "notes": ["The onsets share the error of HSE06's gap. In our tests on 150 semiconductors to which it gave 1 to 4 eV, HSE06 missed the measured gap by 0.3 eV on average, and was up to about 1 eV too narrow in ionic ones.", "The remaining notes are on the crystal's structure and ground state.", "The gap in r²SCAN is typically 20 to 30% too narrow, by our tests."], "structure": {"origin_choice": 2, "cell": {"a": 4.831, "c": 9.832}, "sites": [["Li", "16f", 0.1922, 0.0441, 0.2824], ["N", "4a", 0, 0.25, 0.125], ["H", "4b", 0, 0.25, 0.625]], "relaxed_in": "r²SCAN", "starting_structure": "a measured one from the Crystallography Open Database"}, "values": {"refractive_index_at_long_wavelengths": 2.07, "electronic_permittivity": 4.28, "refractive_index_at_589_nm": 2.21, "refractive_index_at_589_nm_by_polarisation": {"across c": 2.26, "along c": 2.11}, "birefringence_at_long_wavelengths": 0.113, "birefringence_at_589_nm": 0.151, "abbe_number": 9.5, "onset_of_direct_absorption_at_1_per_μm_eV": 3.42, "onset_above_band_gap_eV": 0.41, "onset_of_direct_absorption_at_10_per_μm_eV": 3.57, "direct_absorption_at_589_nm_per_μm": 0, "efficiency_of_an_ideal_solar_cell_0.5_μm_thick_by_direct_absorption_percent": 1.4}, "ground_state": {"method": "r²SCAN", "program": "dft", "energy_above_hull_meV_per_atom": 0, "magnetic_order": "none"}, "notes_on_the_results": {"notes": ["Every transition is moved up by 0.56 eV, which makes the least direct gap 3.41 eV, as in HSE06. The band gap in HSE06 is 3.01 eV, and without phonons nothing is absorbed between the two.", "The transition across r²SCAN's least direct gap, at Γ, is allowed: its Kane energy 2|p|²/m is 2.54 eV, as a mean over polarisations (3.8 across c and 0.00 along c). That is summed over the 2 transitions within about 0.03 eV of the lowest.", "Some polarisation reaches 1 per μm at 3.41 eV, and at 3.51 eV all of them do, a spread of 0.10 eV. By axis, it is first reached at 3.41 eV across c and 3.51 eV along c.", "Up to 10 eV, the mean ε₂, smoothed, has peaks of 6.9 at 4.2 eV, 4.1 at 6.9 eV and 3.7 at 8.4 eV.", "Sunlight (AM1.5G) offers 1.8 mA/cm² above the band gap of 3.01 eV, of which a film 500 nm thick on a mirror, with no reflection at its front, absorbs 0.6 by direct transitions. With only the radiative loss of a perfect absorber with that gap, a film's efficiency would be 1.4%. With so indirect a gap a real film also absorbs with a phonon's help, as silicon does, and could be far more efficient."]}, "run_times": {"this_property": ["HSE06 single point with band energies (12 atoms, 75 k-points, bands at 7 k-points): 10 s on 16 vCPUs (AMD EPYC).", "r²SCAN single point with independent-particle optics, 2 runs (12 atoms, 128 k-points): 5 s (1 k-point for the optics, 18 empty bands) and 23 s (30 empty bands) on 4 vCPUs (AMD EPYC).", "Together these used 4.5 vCPU-minutes."]}}